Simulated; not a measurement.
{"formula": "Sr2TiTaO6", "space_group": "P-1", "property": "altermagnetism and spin splitting", "method": {"name": "r²SCAN+U (U = 1.4 eV on Ti)", "program": "dft", "known_error": "Its classing of a given order agreed with a second analysis for all 137 antiferromagnets in our tests, so it is as sure as the calculated order and structure."}, "notes": ["These values belong to the calculated collinear order, which may well not be the real one, and another order would have others.", "The values leave out spin–orbit coupling.", "The remaining notes are on the crystal's structure and ground state.", "r²SCAN+U can choose the wrong magnetic order, or give one to a crystal that really has none.", "A U can give moments to a compound with one d electron that really has none, as it does the metal SrVO₃, and VO₂, whose ions really pair.", "With a U, an order of the d orbitals can distort a crystal far more than it really does."], "structure": {"cell": {"a": 5.579, "b": 5.627, "c": 5.638, "alpha": 119.51, "beta": 90.93, "gamma": 118.82}, "sites": [["Sr", "2i", 0.252, 0.5034, 0.7491], ["Ti", "1a", 0, 0, 0], ["Ta", "1f", 0.5, 0, 0.5], ["O", "2i", 0.1977, 0.9722, 0.2742], ["O", "2i", 0.2652, 0.5108, 0.2784], ["O", "2i", 0.2997, 0.0144, 0.7887]], "relaxed_in": "r²SCAN+U (U = 1.4 eV on Ti)", "starting_structure": "a calculated one from the Alexandria database"}, "values": {"is_altermagnet": false, "largest_spin_moment_within_a_sphere_μB": 0.64}, "ground_state": {"method": "r²SCAN+U", "program": "dft", "energy_above_hull_meV_per_atom": 0, "magnetic_order": "antiferromagnetic"}, "notes_on_the_results": {"notes": ["In the calculated order, spins are parallel out to 5.58 Å, and opposed in half of the Ti–Ti pairs at 5.63 Å and in all at 5.67 Å. The real crystal's pattern can be another.", "It isn't an altermagnet, since a translation takes one spin's atoms to the other's, which makes the two spins' bands the same at every k-point. None of the orders that were searched is one.", "The remaining notes are on the crystal's structure and ground state.", "The crystal's relaxation began in space group Fm-3m with 10 atoms in the primitive cell, and didn't keep that symmetry."]}}